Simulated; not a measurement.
{"formula": "Rb3Ce2ScSe6", "space_group": "C2/m", "property": "magnetic ground state among collinear orders", "method": {"name": "r²SCAN+rVV10", "program": "dft", "known_error": "On compounds of Ce, Yb and the actinides in our tests, it told rightly whether a magnet has a net moment or is an antiferromagnet in 29 of 41, and gave moments to 30 of 43 that have no magnetic order. Its competing phases and elements may have used any of our builds. Put on one zero, their energies agreed within 0.13 meV per atom in nine of ten, but about one magnetic run in fifty ended in another state."}, "notes": ["The moments are spins alone, and a site's is that within a sphere whose radius is about 0.4 of its atom's shortest bond.", "r²SCAN leaves the 4f electron of trivalent Ce at the Fermi level, which can make an insulator a metal. A partly filled 4f shell has several states in r²SCAN, and a calculation can end in one that is up to 0.1 eV per atom above the lowest.", "The moment on Ce is the spin alone, without the orbital moment, which opposes the spin and is usually larger."], "caution": "Some of these results are doubtful; see the notes after them.", "structure": {"cell": {"a": 7.387, "b": 12.794, "c": 8.251, "beta": 107.42}, "sites": [["Rb", "2a", 0, 0, 0], ["Rb", "4g", 0, 0.329, 0], ["Ce", "4h", 0, 0.1662, 0.5], ["Sc", "2d", 0, 0.5, 0.5], ["Se", "4i", 0.2539, 0, 0.6986], ["Se", "8j", 0.2219, 0.3437, 0.6968]], "relaxed_in": "r²SCAN+rVV10", "starting_structure": "a calculated one from the Alexandria database"}, "values": {"magnetic_order": "antiferromagnetic", "kind_of_order_is_decided_in_this_method": false, "net_moment_μB_per_formula_unit": 0.0, "site_moments_μB": {"Ce": [1.01, -1.01]}, "list_of_orders": [{"order": "the ground state's order (spins opposed in all of the Ce–Ce pairs at 4.25 Å, all at 4.27 Å and none at 8.25 Å)", "energy_meV_per_magnetic_atom": -0.4}, {"order": "spins opposed in all of the Ce–Ce pairs at 4.25 Å, all at 4.27 Å and all at 8.25 Å", "energy_meV_per_magnetic_atom": -0.4}, {"order": "spins opposed in all of the Ce–Ce pairs at 4.25 Å, none at 4.27 Å and none at 8.25 Å", "energy_meV_per_magnetic_atom": 0.0}, {"order": "spins opposed in none of the Ce–Ce pairs at 4.25 Å, all at 4.27 Å and all at 8.25 Å", "energy_meV_per_magnetic_atom": 0.0}, {"order": "parallel spins", "energy_meV_per_magnetic_atom": 0}]}, "ground_state": {"method": "r²SCAN+rVV10", "program": "dft", "energy_above_hull_meV_per_atom": 19}, "notes_on_the_results": {"notes": ["By their coarse meshes of k-points, the list's energies can be several meV off.", "The lowest orders that were compared lie within 1 meV per magnetic atom of each other, so in this method the crystal would order only below about 10 K, if at all, unless other pairs of spins couple more strongly.", "The magnetic order is undecided, since the lowest states are too close to rank with confidence. One of them has a net moment of 2.0 μB per formula unit, and the values are for another. Spins are opposed in all of the Ce–Ce pairs at 4.25 Å and in all at 4.27 Å. The spins form alternating (010) layers, 2.1 to 4.3 Å apart.", "This is the lowest state found from 13 collinear starts. The list's distances and energies, per Ce, are from rougher runs with fewer k-points, on the structure relaxed from parallel spins. With the full k-points, and relaxed only where that promised a gain, this state lies 0.4 meV per Ce below parallel spins. Relaxing this order promised next to no gain, so its structure is the one to which the parallel start relaxed. The gap depends on the order: in r²SCAN+rVV10 and on the same k-points, another state, with a net moment of 2.0 μB per formula unit, has a gap that is 0.09 eV narrower. The list leaves out further states, from 0.0 up.", "Beside the open 4f shell of trivalent Ce, the gap in r²SCAN+rVV10 usually opens at the 4f levels, and one of this size was typically a third of HSE06's in our tests."]}}